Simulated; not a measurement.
{"material": "amorphous SiO₂/largely crystalline HfO₂ with an oxide layer of 75% Y and 25% Li", "family": "dipole layers between amorphous silica and largely crystalline hafnia", "design": {"dopant": "Li", "codopant": "Y", "share": 75}, "added_cations_1e14_per_cm2": {"Li": 1.81, "Y": 5.44}, "method": "Learned potentials made this structure. NEP89 quenched the two films, and PET-MAD relaxed them, and then, with every mass set to 25 u, melted the middle of the stack at 5000 K, held it at 3200 K for 4.5 ps, cooled it to 1400 K in 9 ps and then to 100 K, and relaxed it. r²SCAN at 500 eV (PAW, Γ point, dipole correction) then relaxed it for up to 12 steps, towards 0.12 eV/Å. Atoms tagged 0 stayed where the potentials put them, and those tagged 2 moved as one body. The undoped stacks' and crystalline oxides' values were calculated beforehand in the DFT code, with the same PAW files. A threshold shift is the vacuum step of a blank, which is the same stack with a layer of HfO₂, less this stack's.", "check_against_measurements": "This method missed its check: for six elements, differences between mean shifts were 0.32 V off, where 0.25 was allowed and predicting no change gives 0.44. That supports a large change's direction, and not its size. The other quantities are unchecked. No measured shift was compared for Li. Measured with Y alone, in other stacks: −0.14 V for 0.1 nm of its oxide, and −0.22 V for 0.7 nm (Zheng et al., IEEE Transactions on Electron Devices, 2022).", "limits": "There is no silicon channel, gate metal or fixed charge, and the layer was put at the interface by hand. The potentials have no explicit long-range electrostatics. PET-MAD's energies favour large dipoles more than r²SCAN's do, so it probably exaggerates differences between layers. The slab's free faces can set its gap. The melt's height is fixed by an assumed volume for each oxide, which the added thickness mostly repeats.", "note": "This is one small glass. Its step scatters from glass to glass by 0.6 to 1.2 V, depending on the layer, so only the mean of many is a prediction. A state's shares are as the DFT code divides it among the atoms, and another division would give other shares.", "zero_of_the_shifts": "The blank only adds HfO₂ to HfO₂, which should shift nothing, yet its vacuum step lies 0.26 ± 0.05 V from that of the stack with no layer, for an unknown cause. So the zero of these shifts is unsure by about that much, and those from the blank were mostly more negative than the measured ones.", "threshold_shift_of_all_cells_V": {"mean": -0.529, "standard_error": 0.073, "cells": 128, "mean_from_the_stack_with_no_layer": -0.265}, "r2SCAN": {"vacuum_step_hafnia_less_silica_eV": -1.758, "slab_gap_eV": 4.174, "highest_filled_state_shares": {"Si": 0.02, "O": 0.95, "Hf": 0.01, "Li": 0.0, "Y": 0.02}, "lowest_empty_state_shares": {"Si": 0.0, "O": 0.4, "Hf": 0.6, "Li": 0.0, "Y": 0.0}, "threshold_shift_V": 0.142, "largest_force_left_eV_per_angstrom": 0.052, "dopants": {"Li": {"effective_coordination_number": 3.29, "oxygen_bond_angstrom": 1.988, "share_of_its_oxygens_on_Si": 0.57, "share_of_its_oxygens_on_Hf": 0.57}, "Y": {"effective_coordination_number": 5.41, "oxygen_bond_angstrom": 2.305, "share_of_its_oxygens_on_Si": 0.44, "share_of_its_oxygens_on_Hf": 0.56}}, "Si_O_Si_bridges": 42, "oxygens_on_one_Si": 12, "O_O_bonds": 0}, "structure_from_the_learned_potentials": {"cell_angstrom": [10.5, 10.5, 28.0], "elements": "Si O Si O O O O O O Si O O O O Si Si O Si O Si O O O O Si O Si Si O O Si O O Si Si Si O O O Si O Si O O O Si Si Si Si O O O O O O O O O O O Si Si O O Si O O Si O O O O Hf O O O O O O O O O O O Hf Hf Hf O Hf O O O O O Hf Hf O O Hf O Hf O O O Hf O O O O Hf Hf O O Hf O O O O Hf Hf O O Hf Hf O O Hf O O Hf O O O Hf Hf O O O Hf O Hf O Hf O O Li Y O O O Y Y O Y O O O Y O Y Li O", "tags": "111010101100101011100001100001100000100110101101111001101110001000011100111121222112111212221112212122221211222122212111211211122111122112212222111111111111111111", "positions_angstrom": [[7.351, 9.684, 11.297], [0.562, 0.982, 10.396], [2.703, 8.578, 11.42], [9.895, 1.526, 5.951], [6.808, 10.244, 14.277], [2.95, 8.216, 5.229], [3.848, 8.177, 12.438], [3.954, 6.67, 8.654], [8.551, 4.195, 12.69], [1.456, 0.751, 11.766], [7.539, 0.433, 5.183], [5.524, 9.154, 5.154], [0.394, 4.651, 13.62], [8.316, 4.594, 7.595], [8.416, 0.101, 13.904], [4.426, 3.384, 8.477], [5.609, 2.016, 13.05], [7.229, 4.576, 8.816], [2.036, 2.937, 9.977], [0.412, 2.685, 6.494], [1.203, 8.597, 7.14], [1.874, 0.763, 8.119], [1.94, 2.366, 6.078], [7.215, 6.104, 9.453], [6.484, 6.995, 10.589], [10.326, 4.081, 5.929], [7.068, 9.426, 5.624], [8.041, 10.284, 8.224], [0.317, 2.795, 8.123], [5.612, 8.124, 9.774], [3.286, 2.798, 10.982], [9.375, 7.399, 7.175], [2.1, 6.208, 6.724], [9.219, 7.242, 5.557], [4.06, 9.236, 5.884], [2.875, 1.327, 6.929], [1.634, 9.666, 11.944], [3.12, 4.274, 8.149], [8.546, 5.795, 5.232], [9.658, 5.356, 12.805], [8.447, 10.425, 12.268], [1.636, 7.568, 5.951], [5.748, 5.946, 11.654], [5.764, 4.244, 8.124], [7.438, 3.576, 10.04], [5.57, 0.426, 13.299], [8.265, 1.59, 6.06], [4.266, 8.234, 8.905], [0.628, 6.712, 10.342], [4.611, 2.954, 10.055], [7.463, 8.045, 11.403], [0.289, 7.352, 5.024], [3.415, 0.221, 5.885], [10.101, 5.929, 11.317], [1.841, 7.15, 11.38], [9.588, 9.929, 7.888], [9.078, 6.548, 13.771], [7.654, 10.165, 9.773], [8.685, 1.609, 14.418], [7.849, 1.303, 7.638], [10.303, 8.498, 7.938], [2.657, 5.803, 8.198], [1.41, 5.824, 9.24], [7.112, 9.356, 7.256], [8.732, 4.411, 6.051], [4.313, 8.902, 7.435], [8.168, 8.371, 5.023], [1.144, 1.847, 9.143], [3.153, 8.922, 9.88], [10.491, 7.962, 9.494], [4.19, 2.051, 7.574], [7.878, 3.098, 5.558], [1.202, 7.014, 17.738], [3.023, 4.687, 14.602], [10.19, 10.093, 17.125], [9.541, 7.462, 17.491], [0.799, 4.416, 22.976], [1.128, 2.974, 18.563], [4.301, 4.417, 22.976], [0.8, 9.666, 22.977], [9.552, 2.007, 20.967], [4.352, 0.023, 19.326], [0.748, 0.417, 19.299], [7.8, 9.664, 22.976], [9.489, 7.721, 15.359], [2.557, 4.284, 18.997], [5.867, 4.18, 18.959], [4.302, 9.665, 22.976], [2.452, 9.748, 18.839], [6.051, 9.982, 21.157], [6.049, 2.009, 20.967], [9.552, 9.982, 21.156], [0.807, 6.819, 15.698], [0.838, 8.419, 19.204], [7.407, 6.88, 17.767], [2.55, 8.515, 22.547], [4.297, 7.225, 22.914], [4.124, 2.97, 18.78], [9.552, 3.265, 22.549], [4.3, 2.76, 15.832], [4.301, 5.85, 21.446], [7.803, 4.416, 22.977], [7.803, 7.224, 22.917], [4.302, 1.975, 22.923], [9.594, 9.392, 18.872], [2.55, 4.734, 21.158], [4.288, 5.413, 19.406], [5.804, 0.018, 17.082], [9.552, 4.729, 21.154], [6.051, 3.265, 22.55], [9.552, 8.514, 22.548], [7.863, 0.259, 19.331], [0.801, 7.223, 22.921], [4.302, 0.603, 21.451], [2.545, 7.261, 20.963], [6.422, 2.763, 17.618], [0.802, 1.974, 22.922], [2.339, 5.233, 17.22], [4.839, 4.838, 15.671], [1.05, 4.644, 15.536], [2.553, 2.013, 20.968], [0.841, 5.568, 19.288], [4.574, 1.584, 17.384], [2.551, 3.267, 22.551], [7.808, 8.31, 19.104], [2.75, 8.26, 17.558], [0.599, 1.418, 17.291], [6.052, 4.733, 21.158], [6.052, 7.258, 20.965], [6.232, 9.656, 18.901], [6.457, 4.36, 14.7], [5.755, 8.043, 17.714], [2.662, 0.681, 17.372], [7.802, 0.6, 21.449], [0.8, 5.852, 21.447], [4.303, 0.066, 14.246], [7.731, 5.252, 19.18], [7.801, 1.974, 22.919], [0.802, 0.602, 21.45], [4.885, 6.671, 14.744], [7.803, 5.849, 21.447], [9.554, 7.258, 20.965], [6.051, 8.515, 22.546], [2.552, 9.986, 21.159], [9.287, 2.228, 17.536], [7.121, 6.179, 14.274], [5.411, 8.758, 15.62], [1.266, 2.615, 15.684], [5.927, 5.379, 17.321], [7.49, 7.477, 15.79], [6.576, 3.718, 11.963], [8.0, 3.054, 15.942], [3.452, 3.831, 12.195], [9.677, 3.927, 18.838], [3.055, 1.307, 11.627], [5.9, 10.193, 11.855], [9.679, 4.603, 16.508], [3.736, 6.088, 12.863], [1.017, 1.567, 13.054], [3.028, 2.286, 14.043], [10.004, 2.636, 13.347], [9.368, 9.473, 14.527]]}, "structure_after_r2SCAN": {"cell_angstrom": [10.5, 10.5, 28.0], "elements": "Si O Si O O O O O O Si O O O O Si Si O Si O Si O O O O Si O Si Si O O Si O O Si Si Si O O O Si O Si O O O Si Si Si Si O O O O O O O O O O O Si Si O O Si O O Si O O O O Hf O O O O O O O O O O O Hf Hf Hf O Hf O O O O O Hf Hf O O Hf O Hf O O O Hf O O O O Hf Hf O O Hf O O O O Hf Hf O O Hf Hf O O Hf O O Hf O O O Hf Hf O O O Hf O Hf O Hf O O Li Y O O O Y Y O Y O O O Y O Y Li O", "tags": "111010101100101011100001100001100000100110101101111001101110001000011100111121222112111212221112212122221211222122212111211211122111122112212222111111111111111111", "positions_angstrom": [[7.323, 9.733, 11.266], [0.524, 1.012, 10.382], [2.604, 8.61, 11.353], [9.895, 1.526, 5.951], [6.751, 10.313, 14.178], [2.95, 8.216, 5.229], [3.779, 8.264, 12.35], [3.954, 6.67, 8.654], [8.794, 4.088, 12.769], [1.431, 0.768, 11.738], [7.539, 0.433, 5.183], [5.524, 9.154, 5.154], [0.687, 4.976, 13.32], [8.316, 4.594, 7.595], [8.35, 0.165, 13.857], [4.426, 3.384, 8.477], [5.628, 2.087, 12.938], [7.22, 4.639, 8.801], [2.043, 2.928, 9.943], [0.412, 2.685, 6.494], [1.203, 8.597, 7.14], [1.874, 0.763, 8.119], [1.94, 2.366, 6.078], [7.185, 6.207, 9.334], [6.491, 7.062, 10.514], [10.326, 4.081, 5.929], [7.068, 9.426, 5.624], [8.041, 10.284, 8.224], [0.317, 2.795, 8.123], [5.561, 8.188, 9.777], [3.3, 2.772, 10.929], [9.375, 7.399, 7.175], [2.1, 6.208, 6.724], [9.219, 7.242, 5.557], [4.06, 9.236, 5.884], [2.875, 1.327, 6.929], [1.535, 9.676, 11.905], [3.12, 4.274, 8.149], [8.546, 5.795, 5.232], [9.769, 5.378, 12.638], [8.413, 10.501, 12.216], [1.636, 7.568, 5.951], [5.795, 6.003, 11.582], [5.764, 4.244, 8.124], [7.472, 3.732, 10.086], [5.558, 0.502, 13.199], [8.265, 1.59, 6.06], [4.224, 8.247, 8.895], [0.594, 6.705, 10.267], [4.63, 2.91, 10.025], [7.454, 8.096, 11.366], [0.289, 7.352, 5.024], [3.415, 0.221, 5.885], [10.013, 5.844, 11.084], [1.769, 7.164, 11.333], [9.588, 9.929, 7.888], [9.136, 6.624, 13.462], [7.637, 10.196, 9.755], [8.635, 1.689, 14.311], [7.849, 1.303, 7.638], [10.303, 8.498, 7.938], [2.657, 5.803, 8.198], [1.399, 5.824, 9.199], [7.112, 9.356, 7.256], [8.732, 4.411, 6.051], [4.313, 8.902, 7.435], [8.168, 8.371, 5.023], [1.135, 1.845, 9.13], [3.06, 8.926, 9.812], [10.481, 7.992, 9.484], [4.19, 2.051, 7.574], [7.878, 3.098, 5.558], [1.515, 7.45, 17.317], [3.186, 4.932, 14.381], [10.335, 10.606, 16.857], [9.887, 7.831, 17.172], [1.083, 4.926, 22.6], [1.364, 3.462, 18.25], [4.585, 4.926, 22.6], [1.084, 10.175, 22.601], [9.836, 2.517, 20.591], [4.615, 0.506, 18.979], [1.06, 0.867, 18.966], [8.085, 10.174, 22.6], [9.641, 7.748, 15.058], [2.832, 4.723, 18.671], [6.114, 4.523, 18.668], [4.586, 10.175, 22.6], [2.728, 10.219, 18.47], [6.336, 10.492, 20.781], [6.333, 2.519, 20.591], [9.836, 10.492, 20.78], [1.117, 7.152, 15.312], [1.194, 8.871, 18.755], [7.537, 7.223, 17.453], [2.834, 9.024, 22.171], [4.582, 7.735, 22.538], [4.37, 3.391, 18.457], [9.836, 3.775, 22.173], [4.457, 3.04, 15.544], [4.585, 6.36, 21.07], [8.087, 4.926, 22.601], [8.087, 7.733, 22.541], [4.586, 2.485, 22.548], [9.852, 9.764, 18.531], [2.835, 5.244, 20.782], [4.579, 5.838, 19.06], [5.964, 0.323, 16.779], [9.836, 5.239, 20.778], [6.335, 3.775, 22.174], [9.836, 9.024, 22.172], [8.13, 0.677, 18.973], [1.085, 7.733, 22.545], [4.586, 1.113, 21.075], [2.829, 7.77, 20.587], [6.641, 3.109, 17.275], [1.086, 2.484, 22.546], [2.677, 5.652, 16.883], [4.973, 5.103, 15.438], [1.286, 4.995, 15.214], [2.837, 2.522, 20.593], [1.154, 6.074, 18.913], [4.846, 1.946, 17.104], [2.835, 3.777, 22.175], [8.082, 8.729, 18.676], [3.093, 8.767, 17.032], [0.778, 1.873, 17.04], [6.336, 5.242, 20.783], [6.336, 7.768, 20.589], [6.507, 10.048, 18.565], [6.509, 4.629, 14.319], [5.899, 8.366, 17.51], [2.88, 1.103, 17.015], [8.086, 1.11, 21.073], [1.085, 6.362, 21.071], [4.242, 0.221, 14.122], [7.973, 5.664, 18.859], [8.085, 2.483, 22.543], [1.087, 1.112, 21.074], [4.932, 6.936, 14.578], [8.087, 6.359, 21.071], [9.838, 7.768, 20.589], [6.335, 9.025, 22.171], [2.836, 10.496, 20.784], [9.508, 2.778, 17.217], [7.061, 6.594, 13.935], [4.932, 8.975, 15.571], [1.407, 2.97, 15.41], [6.145, 5.669, 17.014], [7.707, 7.484, 15.533], [6.686, 3.806, 12.043], [8.195, 3.423, 15.584], [3.439, 3.841, 12.105], [9.941, 4.514, 18.424], [3.041, 1.284, 11.575], [5.856, 10.238, 11.775], [9.89, 5.125, 16.132], [3.756, 6.163, 12.644], [1.017, 1.599, 13.021], [3.078, 2.383, 13.92], [9.903, 2.498, 13.071], [9.356, 9.563, 14.444]]}, "run_times": ["melt and quench of 2 cells with the learned potential PET-MAD, 64 runs (162 atoms): 1,920 to 5,790 s each on 4 vCPUs (AMD EPYC, Intel Xeon).", "r²SCAN relaxation, 128 runs (162 atoms): 92 to 1,271 s each on 16 vCPUs (AMD EPYC, Intel Xeon).", "HSE06 single point, 4 runs (162 atoms): 438 to 804 s each on 16 vCPUs (AMD EPYC, Intel Xeon)."]}